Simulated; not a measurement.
{"formula": "ScAu2", "space_group": "I4/mmm", "property": "relaxed structure and ground state", "method": {"name": "rev-vdW-DF2", "program": "VASP 6.6.1", "in_general": "The crystal is relaxed with density functional theory in VASP, a plane-wave PAW code, using rev-vdW-DF2, a nonlocal van der Waals functional, with spin. DFT starts from a learned potential's guess (PET-MAD or PET-OMat) where that lies near the starting structure, and from the starting structure too where the guess goes far. A few collinear magnetic orders are tried wherever a moment survives, and the relaxation keeps the starting symmetry unless such an order lowers it. All this is at 0 K, for perfectly ordered crystals, without zero-point energy, spin–orbit coupling or a Hubbard U. VASP gives the energies, forces and stresses, and our own optimiser moves the atoms and the cell, with the stress corrected for the finite cutoff."}, "values": {"volume_Å3_per_atom": 18.27, "density_g_per_cm3": 13.29, "formation_energy_eV_per_atom": -0.865, "band_gap_eV": 0.0, "magnetic_order": "none"}, "structure": {"cell": {"a": 3.539, "c": 8.755}, "sites": [["Sc", "2a", 0, 0, 0], ["Au", "4e", 0, 0, 0.337]], "relaxed_in": "rev-vdW-DF2", "starting_structure": "a calculated one from the Materials Project", "before_relaxation": {"space_group": "I4/mmm", "cell": {"a": 3.544, "c": 8.777}, "sites": [["Sc", "2a", 0, 0, 0], ["Au", "4e", 0, 0, 0.3369]]}}, "notes_on_the_results": {"notes": ["Relaxed ScAu₂: space group I4/mmm, 3 atoms in the primitive cell, 18.27 Å³ per atom, 13.29 g/cm³", "Neighbours: Sc has 10 Au (8 at 2.88 and 2 at 2.95 Å) and 4 Sc at 3.54 Å. Au has 5 Au (1 at 2.85 and 4 at 2.93 Å) and 5 Sc (4 at 2.88 and 1 at 2.95 Å).", "Formation energy: −0.865 eV per atom, from hcp Sc (space group P6_3/mmc) and fcc Au (space group Fm-3m).", "Magnetism: no moments. No lower state came from starting with parallel spins.", "Band gap (rev-vdW-DF2): none, so it is a metal. The density of states at the Fermi level, averaged over about 0.1 eV, is 0.36 per eV per atom."]}, "run_times": {"this_calculation": ["VASP, rev-vdW-DF2 single point, 3 runs (3 atoms, light settings): from 22 s (75 k-points, spin-polarised) to 43 s (512 k-points, spin-polarised) on 16 vCPUs, summing to 88 s.", "The learned potential PET-OMat, finite-difference Hessian to precondition DFT's relaxation, 2 runs (3 atoms): 9 s each on 4 vCPUs (AMD EPYC).", "VASP, rev-vdW-DF2 relaxation, 2 runs (3 atoms, 3 steps): 81 s (400 k-points) and 2.1 min (1,944 k-points) on 16 vCPUs.", "VASP, rev-vdW-DF2 single point with band energies (3 atoms, 864 k-points, bands at 184 k-points): 45 s on 16 vCPUs (Intel Xeon).", "Together these used 92 vCPU-minutes."]}}